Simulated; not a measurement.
{"formula": "Rb2KYbF6", "space_group": "P2_1/c", "property": "electric field gradients and quadrupole couplings", "method": {"name": "r²SCAN", "program": "dft", "known_error": "In our tests on 74 crystals, none a known magnet or with a U, 83 quadrupole couplings lay typically 10% from the measured ones, but small ones can be far off, and in four salts with nearly degenerate d orbitals Fe's Mössbauer splittings were mostly 1.6 to 3 times too large."}, "notes": ["The gradients are for atoms at rest. Vzz is the tensor's principal value of largest size. A coupling is the size of eQVzz/h, for the isotope's tabulated quadrupole moment Q (Stone, IAEA, INDC(NDS)-0833, 2021). A site's number counts its element's sites in the structure's order.", "Spin–orbit coupling is left out, which can move the gradients at and beside Yb. In our tests it moved some heavy elements' by next to nothing, and Bi's in Bi₂Se₃ by over half.", "The gradients are those of the magnetic state, whose order, uneven filling of the orbitals or slight distortion can give a site a gradient or an asymmetry that the structure's symmetry forbids. Where it makes a site's atoms differ, the largest is given. An NQR line leaves out the hyperfine field of that order, which would split it.", "The remaining notes are on the crystal's structure and ground state.", "r²SCAN binds trivalent Yb too weakly, by about 0.6 eV for each Yb atom beyond its usual error, and divalent YbCl₂ by 0.4, in our tests against measurement. It also puts Yb's filled 4f levels too high, which narrows the gap of a compound of divalent Yb or closes it.", "Beside the open 4f shell of trivalent Ce, Eu or Yb, the gap in r²SCAN usually opens at the 4f levels, and was 4 to 8 times too narrow in our tests on five oxides.", "With spin–orbit coupling a gap in r²SCAN is usually too narrow, so it needn't be nearer the real one than the gap without.", "r²SCAN can choose the wrong magnetic order, or give one to a crystal that really has none."], "caution": "The crystal's structure or ground state is in some doubt; see the notes after the results.", "values": {"sites": {"Rb": {"Vzz_1e21_V_per_m2": -2.55, "asymmetry": 0.2, "isotope": "87Rb", "quadrupole_coupling_size_MHz": 8.24, "highest_NQR_line_MHz": 4.15}, "K": {"Vzz_1e21_V_per_m2": -0.53, "asymmetry": 0.4, "Vzz_axis": "at 41° to its shortest bond (to F)", "isotope": "39K", "quadrupole_coupling_size_MHz": 0.779, "highest_NQR_line_MHz": 0.4}, "Yb": {"Vzz_1e21_V_per_m2": null}, "F1": {"Vzz_1e21_V_per_m2": 1.16, "asymmetry": 0.42}, "F2": {"Vzz_1e21_V_per_m2": 1.28, "asymmetry": 0.41}, "F3": {"Vzz_1e21_V_per_m2": 1.33, "asymmetry": 0.2}}}, "structure": {"cell": {"a": 6.456, "b": 6.59, "c": 11.147, "beta": 124.99}, "sites": [["Rb", "4e", 0.2363, 0.0421, 0.7485], ["K", "2a", 0, 0, 0], ["Yb", "2d", 0.5, 0, 0.5], ["F", "4e", 0.1939, 0.1866, 0.4589], ["F", "4e", 0.2649, 0.7386, 0.4491], ["F", "4e", 0.3616, 0.0369, 0.275]], "relaxed_in": "r²SCAN", "starting_structure": "a guess, made by putting other elements into another crystal's structure, and relaxing or resizing it with learned potentials"}, "ground_state": {"method": "r²SCAN", "program": "dft", "energy_above_hull_meV_per_atom": 0, "magnetic_order": "ferromagnetic", "kind_of_order_is_decided_in_this_method": false}, "notes_on_the_results": {"notes": ["In 10²¹ V/m², Vzz comes out as +0.81 (asymmetry 0.76) at Yb. That isn't given as a value, since the f shell may be partly filled, and this calculation can't be relied on for which of its orbitals are filled.", "The remaining notes are on the crystal's structure and ground state.", "The magnetic order is undecided, since the lowest states are too close to rank with confidence."]}, "run_times": {"this_property": ["r²SCAN single point with electric field gradients (20 atoms, 96 k-points, spin-polarised): 1.8 min on 16 vCPUs (Intel Xeon)."]}}